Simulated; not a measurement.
{"formula": "Y4SnGeC", "space_group": "Cmcm", "property": "Bader charges", "method": {"name": "r²SCAN, with Bader's analysis of the density", "program": "our DFT code", "known_error": "In our tests on over 100 crystals, our DFT code's and VASP's mean charges of an element differed by 0.01 e in the median, and by about 0.3 e at most, in perchlorates, where our DFT code's match a calculation with all the electrons."}, "notes": ["Sites are numbered by element in the order of the structure's list, and are given only where an element's atoms differ by 0.05 e or more.", "A Bader charge is not an oxidation state: in a salt it's usually smaller, and in an alloy it also counts how the atoms share the space.", "Our own script averages the atoms' charges, and gives any maximum of the density on a bond between two like atoms of a non-metal or metalloid to those atoms.", "Electrons between the atoms, as in an electride, count as an atom's unless the density has a maximum there.", "The values leave out spin–orbit coupling."], "structure": {"cell": {"a": 6.699, "b": 15.576, "c": 6.706}, "sites": [["Y", "4c", 0, 0.0824, 0.25], ["Y", "4c", 0, 0.4104, 0.25], ["Y", "8d", 0.25, 0.25, 0], ["Sn", "4c", 0, 0.6084, 0.25], ["Ge", "4c", 0, 0.8861, 0.25], ["C", "4c", 0, 0.2488, 0.25]], "relaxed_in": "r²SCAN", "starting_structure": "a calculated one from the Alexandria database"}, "values": {"mean_charges_e": {"Y": 1.67, "Sn": -2.2, "Ge": -2.22, "C": -2.27}, "charges_of_unlike_sites_e": {"Y1": 1.72, "Y2": 1.69, "Y3": 1.64}, "mean_basin_volumes_Å3": {"Y": 17.0, "Sn": 46.5, "Ge": 42.5, "C": 17.9}}, "ground_state": {"method": "r²SCAN", "program": "our DFT code", "energy_above_hull_meV_per_atom": 48, "magnetic_order": "none"}, "run_times": {"this_property": ["Our DFT code, r²SCAN single point with Bader charges (14 atoms, 288 k-points): 15 s on 16 vCPUs (AMD EPYC)."]}}